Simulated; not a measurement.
{"formula": "Rb3NbPoSe3", "space_group": "R3m", "property": "refractive index and optical absorption", "method": {"name": "r²SCAN+rVV10 by independent particles, moved to HSE06's gap, without excitons, local fields, phonons or spin–orbit coupling", "program": "dft", "known_error": "In our tests on 54 crystals with direct gaps over 1.2 eV, it missed the refractive index measured below the gap by 3% on average, while Abbe numbers were about a quarter too high, and absorption near the edge was often only half the measured."}, "notes": ["If p, d or f levels of Po form a band edge, spin–orbit coupling mixes them, which can brighten a weak or forbidden transition, though not one that parity forbids.", "The onsets share the error of HSE06's gap. We have no test against measurement on compounds of Po or At, and in our tests on 56 of Tl, Pb or Bi, HSE06 without spin–orbit coupling missed the measured gap by 0.5 eV on average, and was usually too wide.", "Coordinates of k are in the reciprocal axes of the conventional cell.", "The remaining notes are on the crystal's structure and ground state.", "Nearly all the compounds of Po from which the hull is built are copies of like elements' compounds, so a missing competing phase is likelier than usual.", "Without spin–orbit coupling, the gap in r²SCAN+rVV10 of a compound of Pb, Bi or Po can be far wider than the real one, as it is in PbTe and Bi₂Te₃.", "With spin–orbit coupling a gap in r²SCAN+rVV10 is usually too narrow, so it needn't be nearer the real one than the gap without."], "caution": "Some of these results are doubtful; see the notes after them.", "values": {"refractive_index_at_long_wavelengths": 2.25, "electronic_permittivity": 5.08, "refractive_index_at_589_nm": 2.55, "refractive_index_at_589_nm_by_polarisation": {"across c": 2.52, "along c": 2.62}, "birefringence_at_long_wavelengths": 0.03, "birefringence_at_589_nm": 0.106, "abbe_number": null, "onset_of_direct_absorption_at_1_per_μm_eV": 2.44, "onset_above_band_gap_eV": 0.0, "onset_of_direct_absorption_at_10_per_μm_eV": 2.62, "direct_absorption_at_589_nm_per_μm": 0, "efficiency_of_an_ideal_solar_cell_0.5_μm_thick_by_direct_absorption_percent": 13.5}, "structure": {"cell": {"a": 11.22, "c": 8.206}, "sites": [["Rb", "9b", 0.1476, 0.8524, 0], ["Nb", "3a", 0, 0, 0.623], ["Po", "3a", 0, 0, 0.286], ["Se", "9b", 0.2175, 0.7825, 0.3895]], "relaxed_in": "r²SCAN+rVV10", "starting_structure": "a guess, made by putting other elements into another crystal's structure, with its cell estimated from like compounds, by learned potentials and a fit to DFT's volumes"}, "ground_state": {"method": "r²SCAN+rVV10", "program": "dft", "energy_above_hull_meV_per_atom": 52, "magnetic_order": "none"}, "notes_on_the_results": {"notes": ["Every transition is moved up by 0.48 eV, which makes the least direct gap 2.44 eV, as in HSE06. That is also its band gap.", "The transition across r²SCAN+rVV10's least direct gap, at the zone-boundary point k = (0, 1, 0.5), is weak: its Kane energy 2|p|²/m is 0.78 eV, as a mean over polarisations (0.46 across c and 1.4 along c). Several states lie at each end, and the Kane energy is summed over those at one end. The first transition at that point whose mean Kane energy is 1 eV or more lies 1.54 eV higher.", "Up to 9 eV, the mean ε₂, smoothed by 0.1 eV, has 5 peaks, of which the lowest in energy and the most prominent are 5.6 at 3.0 eV, 7.1 at 4.1 eV, 7.2 at 4.7 eV and 4.7 at 5.9 eV.", "The mean index rises by 0.5239 from 656 to 486 nm, for an Abbe number of 3.0, which doesn't count, since the crystal absorbs at or near those wavelengths.", "Sunlight (AM1.5G) offers 6.9 mA/cm² above the band gap of 2.44 eV, of which a film 500 nm thick on a mirror, with no reflection at its front, absorbs 6.9. With only the radiative loss of a perfect absorber with that gap, a film's efficiency would be 13.5%.", "Spin–orbit coupling, which is left out, narrows the least direct gap by 0.45 eV, and may move the onsets by as much. The absorption at 589 nm could then be much stronger. A solar cell's efficiency could be far from this one."]}, "run_times": {"this_property": ["HSE06 single point with band energies (8 atoms, 28 k-points, bands at 2 k-points): 53 s on 16 vCPUs (Intel Xeon).", "r²SCAN+rVV10 single point with independent-particle optics, 2 runs (8 atoms, 4×4×4 k-mesh): 41 s (1 k-point for the optics, 23 empty bands) and 4.8 min (56 empty bands, k·p interpolation between the k-points) on 4 vCPUs (Intel Xeon).", "Together these used 36 vCPU-minutes."]}}